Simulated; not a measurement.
{"formula": "Sr5Ge3", "space_group": "I4/mcm", "property": "phonon spectrum", "method": {"name": "harmonic phonons by finite displacements in r²SCAN", "program": "Our DFT code for the forces and phonopy 4.13 for the interpolation, with our own scripts for the force constants and sums", "known_error": "In our tests of r²SCAN, 11 of 136 crystals with a measured structure had an imaginary mode, and in 7 crystals whose lowest mode was at 20i to 73i cm⁻¹, VASP's lay within 9 cm⁻¹ of it."}, "notes": ["The force constants are from frozen waves at 4 distinct wavevectors, on a superlattice that is at least 16 Å across. The softest waves were calculated again with more k-points.", "The electrons are smeared by 0.15 eV, which weakens any anomaly that comes from the Fermi surface.", "The zone's boundary is listed only where a wave doubles the cell.", "In a metal an imaginary mode can depend on the functional: in our test on a compound without moments, one of about 70i cm⁻¹ in r²SCAN was a real 75 in PBEsol.", "The k-points can move a metal's low modes far: in our tests a denser mesh raised one by half in one metal, and made a large imaginary one real in another.", "The dispersion's lines are in the reciprocal axes of the conventional cell, and run from Γ up to the wave that doubles the primitive cell. A point with * is interpolated, which is least sure for the lowest branches, and can make a real mode imaginary.", "A negative frequency is an imaginary one.", "Wavevectors q are in the reciprocal axes of the conventional cell."], "caution": "Some of these results are doubtful; see the notes after them.", "values": {"has_imaginary_modes": true, "most_imaginary_frequency_cm-1": -8, "most_imaginary_at": "q = (0, 0, 1)", "highest_frequency_cm-1": 200, "optical_frequencies_at_gamma_cm-1": [31, 56, 72, 72, 75, 77, 80, 80, 81, 83, 83, 83, 88, 88, 92, 92, 92, 94, 96, 97, 97, 101, 102, 108, 108, 113, 113, 113, 118, 118, 122, 123, 123, 125, 126, 129, 129, 135, 137, 144, 144, 148, 148, 199, 200], "frequencies_at_zone_boundary_cm-1": {"q = (0, 0, 1)": [-8, 35, 35, 47, 66, 66, 76, 76, 77, 79, 82, 82, 87, 88, 88, 90, 90, 92, 93, 93, 94, 94, 99, 102, 102, 104, 104, 106, 112, 112, 112, 115, 115, 115, 116, 116, 119, 121, 124, 129, 136, 143, 143, 149, 152, 152, 199, 199], "q = (1/2, 0, 1/2)": [31, 31, 56, 56, 56, 56, 74, 74, 80, 80, 82, 82, 85, 85, 87, 87, 88, 88, 92, 92, 96, 96, 97, 97, 101, 101, 108, 108, 112, 112, 113, 113, 116, 116, 124, 124, 125, 125, 132, 132, 139, 139, 144, 144, 149, 149, 200, 200], "q = (1/2, 1/2, 0)": [32, 36, 59, 61, 64, 65, 66, 69, 72, 74, 76, 76, 83, 84, 84, 85, 90, 92, 96, 96, 99, 101, 103, 105, 106, 106, 107, 107, 108, 109, 110, 112, 115, 119, 121, 123, 124, 131, 131, 138, 140, 140, 141, 142, 143, 150, 200, 200]}, "dispersion_cm-1": {"(ζ, 0, 0)": {"ζ = 0": [0, 0, 0, 31, 56, 72, 72, 75, 77, 80, 80, 81, 83, 83, 83, 88, 88, 92, 92, 92, 94, 96, 97, 97, 101, 102, 108, 108, 113, 113, 113, 118, 118, 122, 123, 123, 125, 126, 129, 129, 135, 137, 144, 144, 148, 148, 199, 200], "ζ = 1/2*": [29, 32, 53, 55, 60, 62, 72, 72, 76, 79, 80, 83, 86, 87, 88, 88, 88, 92, 92, 93, 93, 97, 99, 100, 101, 103, 105, 110, 111, 112, 112, 114, 114, 120, 121, 122, 122, 127, 132, 135, 137, 143, 143, 145, 147, 150, 200, 200], "ζ = 1": [-8, 35, 35, 47, 66, 66, 76, 76, 77, 79, 82, 82, 87, 88, 88, 90, 90, 92, 93, 93, 94, 94, 99, 102, 102, 104, 104, 106, 112, 112, 112, 115, 115, 115, 116, 116, 119, 121, 124, 129, 136, 143, 143, 149, 152, 152, 199, 199]}, "(ζ, ζ, 0)": {"ζ = 0": [0, 0, 0, 31, 56, 72, 72, 75, 77, 80, 80, 81, 83, 83, 83, 88, 88, 92, 92, 92, 94, 96, 97, 97, 101, 102, 108, 108, 113, 113, 113, 118, 118, 122, 123, 123, 125, 126, 129, 129, 135, 137, 144, 144, 148, 148, 199, 200], "ζ = 1/4*": [32, 33, 35, 52, 58, 66, 67, 73, 75, 77, 79, 81, 84, 85, 85, 88, 89, 90, 92, 93, 94, 97, 98, 101, 102, 105, 105, 109, 109, 110, 114, 115, 118, 118, 123, 124, 128, 132, 132, 134, 135, 137, 142, 143, 146, 147, 200, 200], "ζ = 1/2": [32, 36, 59, 61, 64, 65, 66, 69, 72, 74, 76, 76, 83, 84, 84, 85, 90, 92, 96, 96, 99, 101, 103, 105, 106, 106, 107, 107, 108, 109, 110, 112, 115, 119, 121, 123, 124, 131, 131, 138, 140, 140, 141, 142, 143, 150, 200, 200]}, "(0, 0, ζ)": {"ζ = 0": [0, 0, 0, 31, 56, 72, 72, 75, 77, 80, 80, 81, 83, 83, 83, 88, 88, 92, 92, 92, 94, 96, 97, 97, 101, 102, 108, 108, 113, 113, 113, 118, 118, 122, 123, 123, 125, 126, 129, 129, 135, 137, 144, 144, 148, 148, 199, 200], "ζ = 1/2*": [20, 22, 22, 33, 65, 72, 72, 77, 77, 77, 81, 82, 83, 83, 83, 90, 90, 91, 93, 93, 95, 96, 100, 100, 100, 108, 108, 109, 111, 112, 112, 114, 117, 117, 118, 118, 119, 121, 129, 133, 134, 144, 144, 144, 150, 150, 199, 200], "ζ = 1": [-8, 35, 35, 47, 66, 66, 76, 76, 77, 79, 82, 82, 87, 88, 88, 90, 90, 92, 93, 93, 94, 94, 99, 102, 102, 104, 104, 106, 112, 112, 112, 115, 115, 115, 116, 116, 119, 121, 124, 129, 136, 143, 143, 149, 152, 152, 199, 199]}}, "density_of_states": {"bin_width_cm-1": 20, "percent_of_modes": [0, 5, 4, 14, 26, 23, 15, 10, 0, 3, 2], "percent_imaginary": "<0.1"}, "mean_frequency_cm-1": null, "zero_point_energy_meV_per_atom": null, "vibrational_entropy_J_per_K_mol_atoms": null, "isochoric_heat_capacity_J_per_K_mol_atoms": null}, "structure": {"cell": {"a": 8.159, "c": 15.805}, "sites": [["Sr", "4c", 0, 0, 0], ["Sr", "16l", 0.1797, 0.6797, 0.1393], ["Ge", "4a", 0, 0, 0.25], ["Ge", "8h", 0.387, 0.887, 0]], "relaxed_in": "r²SCAN", "starting_structure": "a measured one from the Crystallography Open Database"}, "ground_state": {"method": "r²SCAN", "program": "our DFT code", "energy_above_hull_meV_per_atom": 7, "magnetic_order": "none"}, "notes_on_the_results": {"notes": ["There are imaginary modes at 1 of the 4 wavevectors that were calculated. The lowest calculated mode is 8i cm⁻¹ at the zone-boundary point q = (0, 0, 1). It has 93% of its kinetic energy on Sr. Sr moves furthest. So the crystal, as calculated, would probably distort at 0 K, unless zero-point motion prevents it. Heat can make such a structure stable, which harmonic phonons can't show.", "The sums over the modes don't count as values, since they need every mode to be real. With every imaginary mode taken as a real one of the same size, the sums over the zone give a mean frequency of 103 cm⁻¹, a zero-point energy of 19.2 meV per atom, and at 298 K an entropy of 44.3 and a heat capacity of 24.4 J/(K·mol of atoms). The lowest gap in the spectrum runs from 153 to 199 cm⁻¹.", "It's calculated as a metal, without LO–TO splitting, so if the real crystal has a gap, the top of each band of modes may be too low."]}, "run_times": {"this_property": ["Our DFT code, r²SCAN single point, 41 runs: from 16 s (16 atoms, 6×6×6 k-mesh) to 6.6 min (32 atoms, 256 k-points) on 16 vCPUs (AMD EPYC), summing to 91 min.", "phonopy, phonon spectrum and thermal properties from given force constants (16 atoms): 1 s on 4 vCPUs (AMD EPYC).", "phonopy, phonon density of states from given force constants (16 atoms): 1 s on 4 vCPUs (AMD EPYC).", "phonopy, phonon dispersion from given force constants (16 atoms): 2 s on 4 vCPUs (AMD EPYC).", "Together these used 24 vCPU-hours."]}}